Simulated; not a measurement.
{"formula": "RbNaAgF6", "space_group": "C2", "property": "electric field gradients and quadrupole couplings", "method": {"name": "r²SCAN", "program": "dft", "known_error": "In our tests on 74 crystals, none a known magnet or with a U, 83 quadrupole couplings lay typically 10% from the measured ones, but small ones can be far off, and in four salts with nearly degenerate d orbitals Fe's Mössbauer splittings were mostly 1.6 to 3 times too large."}, "notes": ["The gradients are for atoms at rest. Vzz is the tensor's principal value of largest size. A coupling is the size of eQVzz/h, for the isotope's tabulated quadrupole moment Q (Stone, IAEA, INDC(NDS)-0833, 2021). A site's number counts its element's sites in the structure's order.", "The gradients are those of the magnetic state, whose order, uneven filling of the orbitals or slight distortion can give a site a gradient or an asymmetry that the structure's symmetry forbids. Where it makes a site's atoms differ, the largest is given. An NQR line leaves out the hyperfine field of that order, which would split it.", "The remaining notes are on the crystal's structure and ground state.", "r²SCAN can choose the wrong magnetic order, or give one to a crystal that really has none."], "caution": "The crystal's structure or ground state is in some doubt; see the notes after the results.", "values": {"sites": {"Rb": {"Vzz_1e21_V_per_m2": -3.42, "asymmetry": 0.26, "isotope": "87Rb", "quadrupole_coupling_size_MHz": 11.0, "highest_NQR_line_MHz": 5.57}, "Na": {"Vzz_1e21_V_per_m2": 0.83, "asymmetry": 0.53, "Vzz_axis": "at 73° to its shortest bond (to F)", "isotope": "23Na", "quadrupole_coupling_size_MHz": 2.1, "highest_NQR_line_MHz": 1.1}, "Ag": {"Vzz_1e21_V_per_m2": -19.6, "asymmetry": 0.02}, "F1": {"Vzz_1e21_V_per_m2": 24.0, "asymmetry": 0.06}, "F2": {"Vzz_1e21_V_per_m2": 23.9, "asymmetry": 0.06}, "F3": {"Vzz_1e21_V_per_m2": 16.6, "asymmetry": 0.06}}}, "structure": {"cell": {"a": 5.872, "b": 9.614, "c": 5.929, "beta": 91.28}, "sites": [["Rb", "2a", 0, 0, 0], ["Na", "2b", 0, 0.6758, 0.5], ["Ag", "2b", 0, 0.3322, 0.5], ["F", "4c", 0.1391, 0.4774, 0.6792], ["F", "4c", 0.1545, 0.1926, 0.6795], ["F", "4c", 0.217, 0.821, 0.7092]], "relaxed_in": "r²SCAN", "starting_structure": "a calculated one from the Alexandria database"}, "ground_state": {"method": "r²SCAN", "program": "dft", "energy_above_hull_meV_per_atom": 30, "magnetic_order": "ferromagnetic", "kind_of_order_is_decided_in_this_method": false}, "notes_on_the_results": {"notes": ["The remaining notes are on the crystal's structure and ground state.", "The magnetic order is undecided, since the lowest states are too close to rank with confidence.", "Without a U, the gap in r²SCAN of a compound with moments on an open d shell can be several times too narrow."]}, "run_times": {"this_property": ["r²SCAN single point with electric field gradients (9 atoms, 240 k-points, spin-polarised): 17 s on 16 vCPUs (Intel Xeon)."]}}